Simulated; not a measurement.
{"formula": "ZrAl2B28", "space_group": "P1", "property": "electric field gradients and quadrupole couplings", "method": {"name": "r²SCAN", "program": "dft", "known_error": "In our tests on 74 crystals, 83 quadrupole couplings of various elements lay typically 10% from the measured ones, and within 25% four times in five, though small ones can be far off."}, "notes": ["The gradients are for atoms at rest. Vzz is the tensor's principal value of largest size. A coupling is the size of eQVzz/h, for the isotope's tabulated quadrupole moment Q (Stone, IAEA, INDC(NDS)-0833, 2021). A site's number counts its element's sites in the structure's order.", "The remaining notes are on the crystal's structure and ground state.", "In an intermetallic compound, boride, carbide or silicide of a transition metal, the gap in r²SCAN can be too wide as well as too narrow."], "caution": "Some of these results are doubtful; see the notes after them.", "values": {"sites": {"Zr1": {"Vzz_1e21_V_per_m2": 10.1, "asymmetry": 0.28, "isotope": "91Zr", "quadrupole_coupling_size_MHz": 43.0, "highest_NQR_line_MHz": 12.7}, "Zr2": {"Vzz_1e21_V_per_m2": 5.03, "asymmetry": 0.99, "isotope": "91Zr", "quadrupole_coupling_size_MHz": 21.4, "highest_NQR_line_MHz": 5.67}, "Al1": {"Vzz_1e21_V_per_m2": 5.01, "asymmetry": 0.93, "Vzz_axis": "at 82° to its shortest bond (to B)", "isotope": "27Al", "quadrupole_coupling_size_MHz": 17.8, "highest_NQR_line_MHz": 4.75}, "Al2": {"Vzz_1e21_V_per_m2": 4.54, "asymmetry": 0.84, "Vzz_axis": "at 84° to its shortest bond (to B)", "isotope": "27Al", "quadrupole_coupling_size_MHz": 16.1, "highest_NQR_line_MHz": 4.37}, "Al3": {"Vzz_1e21_V_per_m2": 4.9, "asymmetry": 0.9, "Vzz_axis": "at 84° to its shortest bond (to B)", "isotope": "27Al", "quadrupole_coupling_size_MHz": 17.4, "highest_NQR_line_MHz": 4.67}, "Al4": {"Vzz_1e21_V_per_m2": -5.73, "asymmetry": 0.51, "Vzz_axis": "at 26° to its shortest bond (to B)", "isotope": "27Al", "quadrupole_coupling_size_MHz": 20.3, "highest_NQR_line_MHz": 5.82}, "B1": {"Vzz_1e21_V_per_m2": -0.71, "asymmetry": 0.81, "isotope": "11B", "quadrupole_coupling_size_MHz": 0.698, "highest_NQR_line_MHz": 0.385}, "B2": {"Vzz_1e21_V_per_m2": -0.5, "asymmetry": 0.38, "isotope": "11B", "quadrupole_coupling_size_MHz": 0.49, "highest_NQR_line_MHz": 0.251}, "B3": {"Vzz_1e21_V_per_m2": -0.64, "asymmetry": 0.23, "isotope": "11B", "quadrupole_coupling_size_MHz": 0.625, "highest_NQR_line_MHz": 0.315}, "B4": {"Vzz_1e21_V_per_m2": -0.57, "asymmetry": 0.6, "isotope": "11B", "quadrupole_coupling_size_MHz": 0.561, "highest_NQR_line_MHz": 0.297}, "B5": {"Vzz_1e21_V_per_m2": -0.63, "asymmetry": 0.89, "isotope": "11B", "quadrupole_coupling_size_MHz": 0.62, "highest_NQR_line_MHz": 0.348}, "B6": {"Vzz_1e21_V_per_m2": -1.0, "asymmetry": 0.62, "isotope": "11B", "quadrupole_coupling_size_MHz": 0.98, "highest_NQR_line_MHz": 0.52}, "B7": {"Vzz_1e21_V_per_m2": -1.15, "asymmetry": 0.51, "isotope": "11B", "quadrupole_coupling_size_MHz": 1.13, "highest_NQR_line_MHz": 0.587}, "B8": {"Vzz_1e21_V_per_m2": 0.5, "asymmetry": 0.74, "isotope": "11B", "quadrupole_coupling_size_MHz": 0.49, "highest_NQR_line_MHz": 0.267}, "B9": {"Vzz_1e21_V_per_m2": -0.86, "asymmetry": 0.58, "isotope": "11B", "quadrupole_coupling_size_MHz": 0.842, "highest_NQR_line_MHz": 0.444}, "B10": {"Vzz_1e21_V_per_m2": -0.59, "asymmetry": 0.7, "isotope": "11B", "quadrupole_coupling_size_MHz": 0.576, "highest_NQR_line_MHz": 0.311}, "B11": {"Vzz_1e21_V_per_m2": -0.53, "asymmetry": 0.77, "isotope": "11B", "quadrupole_coupling_size_MHz": 0.523, "highest_NQR_line_MHz": 0.286}, "B12": {"Vzz_1e21_V_per_m2": -0.54, "asymmetry": 0.43, "isotope": "11B", "quadrupole_coupling_size_MHz": 0.525, "highest_NQR_line_MHz": 0.271}, "B13": {"Vzz_1e21_V_per_m2": -1.2, "asymmetry": 0.64, "isotope": "11B", "quadrupole_coupling_size_MHz": 1.18, "highest_NQR_line_MHz": 0.629}, "B14": {"Vzz_1e21_V_per_m2": -0.77, "asymmetry": 0.96, "isotope": "11B", "quadrupole_coupling_size_MHz": 0.754, "highest_NQR_line_MHz": 0.431}, "B15": {"Vzz_1e21_V_per_m2": 0.9, "asymmetry": 0.97, "isotope": "11B", "quadrupole_coupling_size_MHz": 0.879, "highest_NQR_line_MHz": 0.504}, "B16": {"Vzz_1e21_V_per_m2": -0.4, "asymmetry": 0.56, "isotope": "11B", "quadrupole_coupling_size_MHz": 0.39, "highest_NQR_line_MHz": 0.205}, "B17": {"Vzz_1e21_V_per_m2": -0.65, "asymmetry": 0.61, "isotope": "11B", "quadrupole_coupling_size_MHz": 0.641, "highest_NQR_line_MHz": 0.34}, "B18": {"Vzz_1e21_V_per_m2": -1.16, "asymmetry": 0.09, "isotope": "11B", "quadrupole_coupling_size_MHz": 1.14, "highest_NQR_line_MHz": 0.572}, "B19": {"Vzz_1e21_V_per_m2": -0.99, "asymmetry": 0.38, "isotope": "11B", "quadrupole_coupling_size_MHz": 0.975, "highest_NQR_line_MHz": 0.499}, "B20": {"Vzz_1e21_V_per_m2": 0.8, "asymmetry": 0.85, "isotope": "11B", "quadrupole_coupling_size_MHz": 0.786, "highest_NQR_line_MHz": 0.438}, "B21": {"Vzz_1e21_V_per_m2": -0.93, "asymmetry": 0.1, "isotope": "11B", "quadrupole_coupling_size_MHz": 0.91, "highest_NQR_line_MHz": 0.456}, "B22": {"Vzz_1e21_V_per_m2": 0.7, "asymmetry": 0.66, "isotope": "11B", "quadrupole_coupling_size_MHz": 0.688, "highest_NQR_line_MHz": 0.368}, "B23": {"Vzz_1e21_V_per_m2": 0.94, "asymmetry": 0.9, "isotope": "11B", "quadrupole_coupling_size_MHz": 0.922, "highest_NQR_line_MHz": 0.519}, "B24": {"Vzz_1e21_V_per_m2": -1.15, "asymmetry": 0.3, "isotope": "11B", "quadrupole_coupling_size_MHz": 1.13, "highest_NQR_line_MHz": 0.574}, "B25": {"Vzz_1e21_V_per_m2": 0.49, "asymmetry": 0.31, "isotope": "11B", "quadrupole_coupling_size_MHz": 0.477, "highest_NQR_line_MHz": 0.242}, "B26": {"Vzz_1e21_V_per_m2": -0.47, "asymmetry": 0.86, "isotope": "11B", "quadrupole_coupling_size_MHz": 0.462, "highest_NQR_line_MHz": 0.258}, "B27": {"Vzz_1e21_V_per_m2": -0.96, "asymmetry": 0.24, "isotope": "11B", "quadrupole_coupling_size_MHz": 0.94, "highest_NQR_line_MHz": 0.475}, "B28": {"Vzz_1e21_V_per_m2": -0.67, "asymmetry": 0.54, "isotope": "11B", "quadrupole_coupling_size_MHz": 0.653, "highest_NQR_line_MHz": 0.342}, "B29": {"Vzz_1e21_V_per_m2": -0.83, "asymmetry": 0.58, "isotope": "11B", "quadrupole_coupling_size_MHz": 0.819, "highest_NQR_line_MHz": 0.432}, "B30": {"Vzz_1e21_V_per_m2": -1.24, "asymmetry": 0.09, "isotope": "11B", "quadrupole_coupling_size_MHz": 1.21, "highest_NQR_line_MHz": 0.607}, "B31": {"Vzz_1e21_V_per_m2": -0.77, "asymmetry": 0.74, "isotope": "11B", "quadrupole_coupling_size_MHz": 0.751, "highest_NQR_line_MHz": 0.408}, "B32": {"Vzz_1e21_V_per_m2": -1.26, "asymmetry": 0.09, "isotope": "11B", "quadrupole_coupling_size_MHz": 1.23, "highest_NQR_line_MHz": 0.618}, "B33": {"Vzz_1e21_V_per_m2": 0.46, "asymmetry": 0.21, "isotope": "11B", "quadrupole_coupling_size_MHz": 0.447, "highest_NQR_line_MHz": 0.225}, "B34": {"Vzz_1e21_V_per_m2": -0.89, "asymmetry": 0.3, "isotope": "11B", "quadrupole_coupling_size_MHz": 0.873, "highest_NQR_line_MHz": 0.443}, "B35": {"Vzz_1e21_V_per_m2": -1.17, "asymmetry": 0.51, "isotope": "11B", "quadrupole_coupling_size_MHz": 1.15, "highest_NQR_line_MHz": 0.597}, "B36": {"Vzz_1e21_V_per_m2": -0.98, "asymmetry": 0.26, "isotope": "11B", "quadrupole_coupling_size_MHz": 0.962, "highest_NQR_line_MHz": 0.486}, "B37": {"Vzz_1e21_V_per_m2": -1.13, "asymmetry": 0.32, "isotope": "11B", "quadrupole_coupling_size_MHz": 1.11, "highest_NQR_line_MHz": 0.564}, "B38": {"Vzz_1e21_V_per_m2": -0.7, "asymmetry": 0.55, "isotope": "11B", "quadrupole_coupling_size_MHz": 0.688, "highest_NQR_line_MHz": 0.361}, "B39": {"Vzz_1e21_V_per_m2": -1.01, "asymmetry": 0.64, "isotope": "11B", "quadrupole_coupling_size_MHz": 0.993, "highest_NQR_line_MHz": 0.529}, "B40": {"Vzz_1e21_V_per_m2": -1.03, "asymmetry": 0.19, "isotope": "11B", "quadrupole_coupling_size_MHz": 1.01, "highest_NQR_line_MHz": 0.506}, "B41": {"Vzz_1e21_V_per_m2": 0.81, "asymmetry": 0.61, "isotope": "11B", "quadrupole_coupling_size_MHz": 0.793, "highest_NQR_line_MHz": 0.42}, "B42": {"Vzz_1e21_V_per_m2": -0.93, "asymmetry": 0.36, "isotope": "11B", "quadrupole_coupling_size_MHz": 0.912, "highest_NQR_line_MHz": 0.466}, "B43": {"Vzz_1e21_V_per_m2": -1.1, "asymmetry": 0.58, "isotope": "11B", "quadrupole_coupling_size_MHz": 1.08, "highest_NQR_line_MHz": 0.567}, "B44": {"Vzz_1e21_V_per_m2": 0.72, "asymmetry": 0.67, "isotope": "11B", "quadrupole_coupling_size_MHz": 0.703, "highest_NQR_line_MHz": 0.377}, "B45": {"Vzz_1e21_V_per_m2": -1.27, "asymmetry": 0.28, "isotope": "11B", "quadrupole_coupling_size_MHz": 1.25, "highest_NQR_line_MHz": 0.633}, "B46": {"Vzz_1e21_V_per_m2": -0.49, "asymmetry": 0.38, "isotope": "11B", "quadrupole_coupling_size_MHz": 0.482, "highest_NQR_line_MHz": 0.247}, "B47": {"Vzz_1e21_V_per_m2": -1.09, "asymmetry": 0.41, "isotope": "11B", "quadrupole_coupling_size_MHz": 1.07, "highest_NQR_line_MHz": 0.551}, "B48": {"Vzz_1e21_V_per_m2": 0.78, "asymmetry": 0.79, "isotope": "11B", "quadrupole_coupling_size_MHz": 0.769, "highest_NQR_line_MHz": 0.423}, "B49": {"Vzz_1e21_V_per_m2": -1.41, "asymmetry": 0.04, "isotope": "11B", "quadrupole_coupling_size_MHz": 1.39, "highest_NQR_line_MHz": 0.694}, "B50": {"Vzz_1e21_V_per_m2": -1.16, "asymmetry": 0.35, "isotope": "11B", "quadrupole_coupling_size_MHz": 1.14, "highest_NQR_line_MHz": 0.583}, "B51": {"Vzz_1e21_V_per_m2": 0.65, "asymmetry": 0.91, "isotope": "11B", "quadrupole_coupling_size_MHz": 0.634, "highest_NQR_line_MHz": 0.358}, "B52": {"Vzz_1e21_V_per_m2": -0.48, "asymmetry": 0.76, "isotope": "11B", "quadrupole_coupling_size_MHz": 0.473, "highest_NQR_line_MHz": 0.259}, "B53": {"Vzz_1e21_V_per_m2": -0.77, "asymmetry": 0.75, "isotope": "11B", "quadrupole_coupling_size_MHz": 0.76, "highest_NQR_line_MHz": 0.414}, "B54": {"Vzz_1e21_V_per_m2": -0.96, "asymmetry": 0.41, "isotope": "11B", "quadrupole_coupling_size_MHz": 0.945, "highest_NQR_line_MHz": 0.486}, "B55": {"Vzz_1e21_V_per_m2": -1.34, "asymmetry": 0.12, "isotope": "11B", "quadrupole_coupling_size_MHz": 1.31, "highest_NQR_line_MHz": 0.659}, "B56": {"Vzz_1e21_V_per_m2": -0.92, "asymmetry": 0.23, "isotope": "11B", "quadrupole_coupling_size_MHz": 0.898, "highest_NQR_line_MHz": 0.453}}}, "structure": {"cell": {"a": 7.171, "b": 7.207, "c": 10.963, "alpha": 101.21, "beta": 103.1, "gamma": 111.62}, "sites": [["Zr", "1a", 0.0808, -0.0069, 0.0846], ["Zr", "1a", 0.1463, 0.8102, 0.3342], ["Al", "1a", 0.0896, 0.4244, 0.6654], ["Al", "1a", 0.3144, 0.3942, 0.9145], ["Al", "1a", 0.5858, 0.4024, 0.1809], ["Al", "1a", 0.5705, 0.0499, 0.53], ["B", "1a", 0.0376, 0.3658, 0.0088], ["B", "1a", 0.0417, 0.6223, 0.0331], ["B", "1a", 0.0412, 0.4832, 0.8796], ["B", "1a", 0.1068, 0.3174, 0.465], ["B", "1a", 0.1168, 0.1773, 0.3165], ["B", "1a", 0.1197, 0.44, 0.3414], ["B", "1a", 0.1903, 0.7659, 0.5927], ["B", "1a", 0.1913, 0.0069, 0.569], ["B", "1a", 0.1984, 0.7802, 0.7609], ["B", "1a", 0.2027, 0.1592, 0.7178], ["B", "1a", 0.206, 0.0261, 0.8385], ["B", "1a", 0.2732, 0.1816, 0.4752], ["B", "1a", 0.2742, 0.5988, 0.5081], ["B", "1a", 0.277, 0.3715, 0.0976], ["B", "1a", 0.2864, 0.6344, 0.8489], ["B", "1a", 0.289, 0.3653, 0.261], ["B", "1a", 0.3088, 0.7981, 0.1265], ["B", "1a", 0.3528, 0.0046, 0.7244], ["B", "1a", 0.3701, 0.4371, 0.589], ["B", "1a", 0.3743, 0.1757, 0.0003], ["B", "1a", 0.383, 0.2052, 0.3432], ["B", "1a", 0.3858, 0.6234, 0.3765], ["B", "1a", 0.386, 0.4357, 0.7493], ["B", "1a", 0.4542, 0.7773, 0.0071], ["B", "1a", 0.4554, 0.6442, 0.1292], ["B", "1a", 0.461, 0.0253, 0.0897], ["B", "1a", 0.4683, 0.0375, 0.259], ["B", "1a", 0.4692, 0.7966, 0.2839], ["B", "1a", 0.5421, 0.3744, 0.511], ["B", "1a", 0.5406, 0.6285, 0.5357], ["B", "1a", 0.5513, 0.4893, 0.3838], ["B", "1a", 0.6152, 0.1751, 0.8153], ["B", "1a", 0.6176, 0.3189, 0.9697], ["B", "1a", 0.6203, 0.4381, 0.8404], ["B", "1a", 0.6965, 0.0072, 0.0654], ["B", "1a", 0.6963, 0.7705, 0.0909], ["B", "1a", 0.7027, 0.7789, 0.2612], ["B", "1a", 0.7109, 0.1659, 0.2222], ["B", "1a", 0.7154, 0.0312, 0.3404], ["B", "1a", 0.7774, 0.1769, 0.9745], ["B", "1a", 0.7747, 0.3733, 0.5987], ["B", "1a", 0.7801, 0.6008, 0.0076], ["B", "1a", 0.7862, 0.3628, 0.7599], ["B", "1a", 0.7902, 0.6291, 0.3518], ["B", "1a", 0.7999, 0.8, 0.6281], ["B", "1a", 0.85, 0.0059, 0.224], ["B", "1a", 0.8727, 0.4403, 0.0919], ["B", "1a", 0.8721, 0.1762, 0.5005], ["B", "1a", 0.8787, 0.2025, 0.8418], ["B", "1a", 0.8841, 0.628, 0.8765], ["B", "1a", 0.8859, 0.4363, 0.2552], ["B", "1a", 0.9446, 0.644, 0.6309], ["B", "1a", 0.9472, 0.7788, 0.5126], ["B", "1a", 0.953, 0.0262, 0.5925], ["B", "1a", 0.9599, 0.0359, 0.759], ["B", "1a", 0.9616, 0.8015, 0.7865]], "relaxed_in": "r²SCAN", "starting_structure": "a guess, made by putting other elements into another crystal's structure, and relaxing or resizing it with learned potentials"}, "ground_state": {"method": "r²SCAN", "program": "dft", "energy_above_hull_meV_per_atom": 3, "magnetic_order": "none"}, "notes_on_the_results": {"notes": ["By Löwdin's projections, Al1's p orbital along the axis of Vzz holds 0.36 electrons, and the two across it 0.49 each on average; Al3's p orbital along the axis of Vzz holds 0.37 electrons, and the two across it 0.49 each on average; Al4's p orbital along the axis of Vzz holds 0.54 electrons, and the two across it 0.31 each on average. These counts move charge from anions to cations, so they compare only between sites with like neighbours, and to about 0.03 electron. In our tests such counts followed large changes of a gradient, but not always those of about 10%.", "Where the asymmetry is near 1, Vzz's sign and axis say little.", "The remaining notes are on the crystal's structure and ground state.", "The crystal's relaxation moved far from the starting structure."]}, "run_times": {"this_property": ["r²SCAN single point with electric field gradients (62 atoms, 100 k-points): 37 s on 16 vCPUs (AMD EPYC).", "r²SCAN single point (62 atoms, 100 k-points): 69 s on 16 vCPUs (AMD EPYC).", "Together these used 28 vCPU-minutes."]}}